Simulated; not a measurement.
{"formula": "Ge", "space_group": "Fd-3m", "property": "an insulator's band gap by Slater's half-occupation idea, a semilocal stand-in for GW", "method": {"name": "the DFT-1/2 method, starting from the crystal as relaxed in r²SCAN", "program": "VASP 6.6.1; Quantum ESPRESSO 7.5 for the free atoms' tabulated potentials", "run_in": "PBEsol-1/2", "in_general": "Ferreira, Marques and Teles's method (2008) adds to PBEsol the change in an atom's potential on losing half an electron, cut off to give the widest gap. It is self-consistent, without spin–orbit coupling. Quantum ESPRESSO's atomic code gives that change in the potential, and VASP the levels. Our own scripts trim the change, add it to the PAW data, choose the shells and radii, and find the band edges.", "caveats": ["Its base functional and its rule for d shells were kept here partly because the alternatives overshot measured gaps further, and this crystal may have been among those compared."]}, "values": {"band_gap_in_PBEsol-1/2_in_eV": 0.3, "excess_of_the_least_direct_gap_over_the_band_gap_in_PBEsol-1/2_in_eV": 0}, "structure": {"origin_choice": 2, "cell": {"a": 5.673}, "sites": [["Ge", "8a", 0.125, 0.125, 0.125]], "relaxed_in": "r²SCAN", "starting_structure": "a measured one from the Crystallography Open Database"}, "notes_on_the_results": {"notes": ["Band gap in PBEsol-1/2, by VASP, on the structure that r²SCAN gave: 0.30 eV, direct, at Γ.", "In plain PBEsol, the valence top's projection on the atoms' orbitals is 54% Ge p and 41% Ge s. A quarter of an electron was taken from Ge 4p, since its atoms are bonded to corrected atoms and share the hole with them.", "The radius was scanned on a coarser k-mesh, where plain PBEsol gives no gap. With Ge 4p's potential cut off at 1.90, 2.22 and 2.60 Å, the gap is 0.13, 0.30 and 0.11 eV, so 2.21 Å was taken, at the peak of a curve through those.", "With the correction, the projection is 91% Ge p at the valence top, and 100% Ge s at the conduction bottom.", "Band gap in r²SCAN itself, by our DFT code in the ground state: 0.37 eV, direct, at Γ."]}, "run_times": {"this_calculation": ["VASP, PBEsol-1/2 ground state and band-edge search, with the coarser runs that choose the correction (2 atoms, 7×7×7 k-mesh): 84 s on 16 vCPUs (Intel Xeon)."]}}